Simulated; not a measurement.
{"step": "Si2* → 2 Si*", "face": "NiSi(111)", "about": "Part of a survey of atoms and small clusters of C, B, Si and P, some with N or O, which a precursor or co-reactant might leave in the thermal atomic layer deposition of NiSi on itself. The slab was cut from the crystal at rev-vdW-DF2's lattice (a = 5.156, b = 3.364, c = 5.600 Å), and is 8.2 Å thick, with its lowest 57% of atoms held and Ni and Si outermost. In rev-vdW-DF2 it had the lowest surface energy, by only 1 to 3%, of 39 endings of 9 low-index faces that aren't polar, each in its smallest cell, at chemical potentials midway between those of the film's equilibria with its two neighbouring solids. In rev-vdW-DF2's tests of this slab with Cl, CO and an adatom, a finer k-mesh than the energies' moved an energy of adsorption by up to 0.01 eV (0.8%), a wider cell (where the site was the same) by 0.009 eV (0.7%), and more held layers by 0.03 eV (2.3%), where the percentages are of those energies' mean size.", "method": "Plane-wave PAW DFT in our DFT code. rev-vdW-DF2 made the structures and vibrations, from starts that learned potentials proposed, and r²SCAN+rVV10, optB88-vdW and RPBE are single points on those structures. optB88-vdW is close kin to rev-vdW-DF2, so their agreement shows little, and RPBE has no dispersion, so it binds large fragments too weakly. A star marks what is adsorbed. Each fragment is alone in its cell on a clean face, where a film that grows is crowded and rough. Energies are electronic, with no zero-point energy unless they say so. The slab is Ni42Si48, with its lowest 51 atoms held, in a cell of 1.16 nm² by 22.5 Å, with a dipole correction. Its k-mesh is 2×2 shifted for structures and 3×3 shifted for energies, which are extrapolated from a Gaussian smearing of 0.2 eV. Each energy had a search for lower electronic states. rev-vdW-DF2's also tested for a magnet, and the other methods have spin only where it found one. Wavenumbers are with the slab held still, so by the reduced mass the stretch of a bond to one of its atoms is too low, by up to about half where that atom is much the lighter. Reactants and products are each at their lowest found, and apart, from runs that aren't among those timed here. Atoms count as bonded within 1.22 times the sum of their covalent radii plus 0.1 Å, and hollows of different stacking aren't told apart.", "search": "The learned potential PET-MAD began 18 scans and 40 guesses with the bonds half made, and refined the lowest, which it also tried at 24 other places. Another learned potential climbed from 32 copies of the lowest tops. A second search began from a low pose of Si2* that DFT had relaxed, and DFT also tried pulling that apart. DFT tried 2 of the lowest paths, and a lower one may exist. Moves between sites and conformers are taken to be faster than the step. One calculator jumped between all these structures, which is the likely cause of any warning on its trajectory's energy.", "known_errors": ["Against 15 barriers of small molecules on Ru, Rh, Ir and NiAl, derived from measurements (three are those of functionals that match molecular beams, one of them RPBE), the mean absolute error was 0.41 eV (46% of the mean size) in rev-vdW-DF2, 0.50 (55%) in r²SCAN+rVV10, 0.35 (39%) in optB88-vdW and 0.16 (18%) in RPBE. On average rev-vdW-DF2 put the 7 from the gas 0.56 eV (77%) too low, the 5 splittings on the surface 0.29 eV (31%) too low and the 3 recombinations 0.28 eV (22%) too high. In rev-vdW-DF2, 29 differences between them of over 0.2 eV (0.87 on average) were 58% off, and 86% had the right sign. So rev-vdW-DF2 missed our pass mark (0.2 eV and 25%, with differences under 50% off and 85% right in sign). RPBE met it. Trends between faces are barely tested. No measured case had a halogen, a precursor or a large ligand, or was on Mo or a silicide.", "No measured case had B, Si, P, a bare cluster or a C–C scission, and the error in an energy of formation grows with each atom.", "A random 162 steps were searched again on PET-MAD alone, about three times as hard and from another seed. In rev-vdW-DF2 its top was over 0.1 eV lower (about 14% of a typical barrier) in 24, and that much higher in 11. Only 10 of the lower ones were converged saddles that lead to the products, and those were at most 0.5 eV lower.", "As a test of the program alone, VASP made r²SCAN+rVV10 single points on the same structures for 1099 steps of smaller fragments without spin. Its barriers differed from our DFT code's by a mean 0.004 eV (0.6% of their mean size), and by at most 0.03."], "outcome": "The top is a saddle that was converged on DFT's forces, with a negative curvature along its mode. DFT relaxations from its two sides gave the structures before and after it. Those could stop at 0.05 eV/Å, so either may be a shelf and no true minimum.", "top_above_the_reactants_eV": {"rev-vdW-DF2": 0.68, "r²SCAN+rVV10": 0.73, "optB88-vdW": 0.66, "RPBE": 0.69, "range": "0.07 eV, 10% of their mean size (0.07 eV without RPBE)"}, "reaction_energy_eV": {"rev-vdW-DF2": -0.51, "r²SCAN+rVV10": -0.74, "optB88-vdW": -0.47, "RPBE": -0.52, "range": "0.27 eV, 48% of their mean size (0.27 eV without RPBE)", "signs": "agree"}, "rates": {"about": "By transition-state theory, at kT/h over the highest in free energy of the top and the two sides, with no tunnelling, diffusion or count of equivalent paths. Where two fragments meet, a constant is per site, and is to be multiplied by both coverages. The adsorbate's atoms vibrate harmonically on a rigid slab, with imaginary modes and those under 50 cm⁻¹ raised to that, which understates the entropy of what is loosely bound.", "°C": [200, 300, 400], "forward": {"rev-vdW-DF2_zero_point_change_to_the_top_eV": -0.01, "rev-vdW-DF2_prefactor_over_the_top_at_300_°C_per_s": "3.3e+12", "log10_rate_constant_per_s": {"rev-vdW-DF2": [5.3, 6.6, 7.5], "r²SCAN+rVV10": [4.8, 6.1, 7.1], "optB88-vdW": [5.6, 6.8, 7.6], "RPBE": [5.2, 6.5, 7.4], "range": [0.8, 0.7, 0.5], "range_without_RPBE": [0.8, 0.7, 0.5]}}, "backward": {"rev-vdW-DF2_zero_point_change_to_the_top_eV": -0.02, "rev-vdW-DF2_prefactor_over_the_top_at_300_°C_per_s": "6.8e+12", "log10_rate_constant_per_s": {"rev-vdW-DF2": [0.3, 2.5, 4.1], "r²SCAN+rVV10": [-2.6, 0.1, 2.0], "optB88-vdW": [1.0, 3.1, 4.6], "RPBE": [0.2, 2.4, 4.0], "range": [3.6, 3.0, 2.6], "range_without_RPBE": [3.6, 3.0, 2.6]}}}, "in_rev-vdW-DF2": {"apart": {"Si2*": "Si to 1 Ni and 3 Si; Si to 2 Ni and 3 Si", "Si*": "Si to 2 Ni and 3 Si"}, "along_the_path": {"before": {"eV_against_the_top_on_the_structures_mesh": -0.18, "parting_Si1–Si2_Å": 2.44, "bonded": "Si to 2 Ni and 3 Si; Si to 1 Ni and 2 Si"}, "top": {"eV_against_the_top_on_the_structures_mesh": 0.0, "parting_Si1–Si2_Å": 3.11, "bonded": "Si to 2 Ni and 3 Si; Si to 1 Ni and 2 Si"}, "after": {"eV_against_the_top_on_the_structures_mesh": -0.18, "parting_Si1–Si2_Å": 4.22, "bonded": "Si to 2 Ni and 3 Si; Si to 2 Ni and 2 Si"}}, "at_the_top": {"bonds_to_the_slab_Å": {"Si1–Si(s)": [2.39, 2.4, 2.45], "Si1–Ni(s)": [2.56, 2.64], "Si2–Ni(s)": [2.35], "Si2–Si(s)": [2.36, 2.56]}, "bader_charge_e": 0.33, "bader_charges_e": {"Si1": 0.03, "Si2": 0.29}, "work_function_eV": {"clean": 4.92, "with_it": 4.87}, "d_band_centre_of_the_bonded_atoms_when_clean_eV": -2.04, "largest_move_of_a_slab_atom_Å": 0.23, "wavenumbers_cm-1": "23i 170 205 240 271 282", "structure_Å": "Si1 0.00 0.00 0.67; Si2 2.76 1.21 1.47; Ni(s) 1.30 0.83 -1.37; Si(s) -0.77 1.80 -0.69; Si(s) -1.10 -1.95 -0.19; Ni(s) -2.49 0.06 -0.22; Si(s) 2.21 -0.88 0.09; Ni(s) 3.80 0.64 -0.56; Si(s) 2.13 2.76 -0.20"}}, "doubts": ["Some of these results are doubtful; see the notes after them."], "notes_on_the_results": {"doubts": ["Si2* has Si and Si 2.88 Å apart, well beyond a single bond, so they're neighbours with at most a weak bond, and parting them may be no more than a hop."]}, "run_times": ["a search for a fragment's poses with the learned potential PET-MAD (92 atoms): 112 s on 16 vCPUs (AMD EPYC).", "a search for a step's saddles with the learned potential PET-MAD, 2 runs (92 atoms): 399 to 480 s each on 16 vCPUs (Intel Xeon).", "rev-vdW-DF2 search for a saddle and its ends in our DFT code, with the learned potential PET-MAD choosing the steps, 4 runs (92 atoms): 219 to 1,271 s each on 16 vCPUs (AMD EPYC, Intel Xeon).", "rev-vdW-DF2 relaxation of a slab in our DFT code (90 atoms): 40 s on 16 vCPUs (AMD EPYC).", "rev-vdW-DF2 single point on a slab in our DFT code, with a search for lower electronic states, 3 runs (90 to 92 atoms): 17 to 332 s each on 16 vCPUs (AMD EPYC, Intel Xeon).", "r²SCAN+rVV10 single point on a slab in our DFT code, with a search for lower electronic states, 2 runs (90 to 92 atoms): 106 to 234 s each on 16 vCPUs (AMD EPYC, Intel Xeon).", "optB88-vdW single point on a slab in our DFT code, with a search for lower electronic states, 2 runs (90 to 92 atoms): 33 to 37 s each on 16 vCPUs (AMD EPYC).", "RPBE single point on a slab in our DFT code, with a search for lower electronic states, 2 runs (90 to 92 atoms): 27 to 44 s each on 16 vCPUs (AMD EPYC, Intel Xeon).", "searches for saddles and their ends with a learned potential, and not DFT (92 atoms): 27 s on one shared H100.", "rev-vdW-DF2 force constants of an adsorbate by finite differences in our DFT code (92 atoms): 148 s on 16 vCPUs (AMD EPYC)."]}